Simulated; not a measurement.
{"formula": "C30H24MnN4O8", "space_group": "P-1", "property": "magnetocrystalline anisotropy and orbital moments", "method": {"name": "r²SCAN with spin–orbit coupling, in the projected form, by second variation", "program": "dft", "known_error": "On insulators with first-row d³ or high-spin d⁵ ions in our tests, it missed the measured anisotropy by up to 0.35 meV per magnetic atom. On eight of those in the DFT code, second variation missed by up to 0.13 meV, which was half of that crystal's measured value, and gave the wrong sign for one with a tiny anisotropy. r²SCAN has no unique form for spins that can tilt. On 60 random magnets with small cells, in the DFT code but with older PAW data and coarser k-meshes, the spin–orbit part in its multicollinear form, which we trust less, differed from the projected form's by a median of 21%, and had the other sign for 6. In the projected form, second variation came within 10% of self-consistent runs for 56 of the 58 of those that had both."}, "notes": ["These values belong to the calculated collinear order, which may well not be the real one, and another order would have others.", "The anisotropy is for 0 K, and includes the dipolar energy.", "The remaining notes are on the crystal's structure and ground state.", "Without a U, the gap in r²SCAN+rVV10 of a compound with moments on an open d shell can be several times too narrow.", "r²SCAN+rVV10 can choose the wrong magnetic order, or give one to a crystal that really has none."], "caution": "Some of these results are doubtful; see the notes after them.", "structure": {"cell": {"a": 8.346, "b": 9.585, "c": 9.482, "alpha": 105.57, "beta": 103.68, "gamma": 109.32}, "sites": [["N", "2i", 0.0108, 0.816, 0.8056], ["N", "2i", 0.1848, 0.9235, 0.4687], ["H", "2i", 0.0654, 0.7341, 0.1712], ["H", "2i", 0.0669, 0.9209, 0.4016], ["H", "2i", 0.1683, 0.158, 0.3652], ["H", "2i", 0.1866, 0.1765, 0.8526], ["H", "2i", 0.1869, 0.3747, 0.5834], ["H", "2i", 0.1963, 0.5548, 0.7538], ["H", "2i", 0.192, 0.7727, 0.9575], ["H", "2i", 0.1742, 0.5304, 0.0667], ["H", "2i", 0.2851, 0.237, 0.0362], ["H", "2i", 0.412, 0.493, 0.2445], ["H", "2i", 0.4474, 0.085, 0.8487], ["H", "2i", 0.4602, 0.3438, 0.4723], ["Mn", "1a", 0, 0, 0], ["C", "2i", 0.0019, 0.5654, 0.5636], ["C", "2i", 0.0916, 0.2266, 0.3438], ["C", "2i", 0.101, 0.3495, 0.4663], ["C", "2i", 0.1093, 0.6113, 0.7198], ["C", "2i", 0.1094, 0.735, 0.8355], ["C", "2i", 0.1701, 0.7172, 0.248], ["C", "2i", 0.2322, 0.6051, 0.1906], ["C", "2i", 0.2491, 0.0207, 0.6229], ["C", "2i", 0.2453, 0.8121, 0.4082], ["C", "2i", 0.3671, 0.5835, 0.2907], ["C", "2i", 0.382, 0.7928, 0.511], ["C", "2i", 0.3935, 0.0066, 0.7263], ["C", "2i", 0.4055, 0.1272, 0.2118], ["C", "2i", 0.4395, 0.6755, 0.4488], ["C", "2i", 0.454, 0.8941, 0.6736], ["O", "2i", 0.167, 0.204, 0.9533], ["O", "2i", 0.1783, 0.1139, 0.6663], ["O", "2i", 0.2459, 0.0177, 0.1559], ["O", "2i", 0.4584, 0.2503, 0.1819]], "relaxed_in": "r²SCAN+rVV10", "starting_structure": "a measured one from the Crystallography Open Database"}, "values": {"anisotropy_constant_MJ_per_m3": 0.0016, "anisotropy_energy_meV_per_magnetic_atom": 0.0065, "easy_axis": "[0.13 0.70 1]", "hard_axis": "[0.85 1 −0.17]", "direction_is_clear_of_the_known_error": false, "spin_magnetisation_T": 0.09}, "ground_state": {"method": "r²SCAN+rVV10", "program": "dft", "energy_above_hull_meV_per_atom": 171, "magnetic_order": "ferromagnetic", "kind_of_order_is_decided_in_this_method": false}, "notes_on_the_results": {"notes": ["Spin–orbit coupling is added to the collinear state by second variation. In r²SCAN the spin moments within atomic spheres are Mn 4.20 μB. Without spin–orbit coupling, and on a rough k-mesh, the gap is about 1.0 eV.", "The easiest direction comes out as [0.13 0.70 1]. Spins along [1 −0.13 0.47] cost 0.0065 meV per magnetic atom more, and along [0.85 1 −0.17], the hardest, 0.0229. The barrier between the first two is K = 0.0016 MJ/m³. K is less than semilocal functionals usually miss by in an insulator, so which direction is easier isn't settled.", "In meV per magnetic atom, the energy along [1 −0.13 0.47] less that along [0.13 0.70 1] is made of +0.0114 from spin–orbit coupling in second variation and −0.0049 from the dipolar fields between the atoms (without a sample's shape). Half the change in each element's spin–orbit energy is N +0.0045, H +0.0000, Mn +0.0007, C +0.0005, O +0.0056. That splits what two elements cause together equally between them, and would add up to the first part if second order were exact.", "Orbital moments projected on orthogonalised (Löwdin) atomic orbitals are all under 0.002 μB.", "The anisotropy field 2|K|/M would be 0.045 T and the hardness 0.50, but no field, magnetic hardness or energy product is given as a value, since K's sign isn't settled.", "The dipolar part is summed over the spin density of the run without spin–orbit coupling. It leaves out each atom's field on itself, taking an atom to be all the points that lie nearest to it. With touching spheres as the atoms, it would be −0.0010 meV per magnetic atom, in place of −0.0049.", "In its projected form, r²SCAN sees the spin density only along the direction that is being tested, so a tilt of the spins away from that direction has no exchange field.", "The finest k-mesh has 288 points, with a smearing of 0.05 eV. The directions are compared by their free energies at that smearing. The PAW data and the cutoff, of 594 eV, are the defaults of the DFT code.", "The remaining notes are on the crystal's structure and ground state.", "Its volume ends 5% smaller than in the measured structure from which it began. The calculation leaves out thermal and zero-point expansion.", "The magnetic order is undecided, since the lowest states are too close to rank with confidence. The spins lie 8.3 Å or more apart and hardly couple, so they would be paramagnetic at all but the lowest temperatures."]}, "run_times": {"this_property": ["r²SCAN single point (67 atoms, 36 k-points, spin-polarised): 49 s on 8 vCPUs (Intel Xeon).", "NumPy and SciPy, dipolar sum over the spin density: 71 s on 8 vCPUs (Intel Xeon).", "r²SCAN single point with force-theorem magnetic anisotropy, continued from the converged state (67 atoms, 36 k-points, 288-point k-mesh for the non-self-consistent bands, spin-polarised): 8.7 min on 8 vCPUs (Intel Xeon).", "Together these used 85 vCPU-minutes."]}}